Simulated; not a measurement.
{"formula": "Ag2Au2Sn", "space_group": "P4/mbm", "property": "orbital make-up of the electronic states", "method": {"name": "r²SCAN, with Löwdin's projections of the states", "program": "our DFT code", "known_error": "In our tests on 61 crystals, our DFT code and VASP agreed within 0.05 eV on a centre and 1 point on a share nine times in ten, but another choice of orbitals often changes a share by 10 to 60% of itself, and typically moves a centre by 0.1 eV, or by 0.3 for an early metal's d and 0.7 for a metal's p."}, "notes": ["Our DFT code projects the states on free atoms' orbitals, made orthogonal by Löwdin's method, and our own script averages over energy, so counts and shares are approximate.", "A shell's centre is the mean energy of the middle 80% of its filled states, over all its element's atoms, and its marks are the means around their 10% and 90% points. Its count includes its share of the bonds, so a formally empty shell has one too.", "Energies are from the Fermi level, and states are counted down to −12 eV, or −17 for Sn 5s and Sn 5p. A shell may have gaps between its marks, so its centre is a mean and needn't be a level. Weight in a distant band can pull a mark far out, and the centre too.", "Densities of states are of both spins, and are converged to about 5%, except beside narrow peaks and in dips. Those at the Fermi level are averaged over about 0.1 eV, so beside a steep edge they take in its tail.", "These states are calculated without spin–orbit coupling, which would split Au 5d and Sn 5p."], "caution": "Some of these results are doubtful; see the notes after them.", "structure": {"cell": {"a": 7.442, "c": 3.532}, "sites": [["Ag", "4g", 0.1566, 0.6566, 0], ["Au", "4h", 0.3603, 0.8603, 0.5], ["Sn", "2b", 0, 0, 0.5]], "relaxed_in": "r²SCAN", "starting_structure": "a calculated one from the Alexandria database"}, "values": {"filled_shells": {"Ag 4d": {"electrons_per_atom": 9.8, "centre_eV": -4.61, "lower_mark_eV": -6.1, "upper_mark_eV": -3.1}, "Au 5d": {"electrons_per_atom": 9.7, "centre_eV": -4.56, "lower_mark_eV": -6.1, "upper_mark_eV": -2.9}, "Sn 5s": {"electrons_per_atom": 1.7, "centre_eV": -7.05, "lower_mark_eV": -9.4, "upper_mark_eV": -1.8}, "Sn 5p": {"electrons_per_atom": 2.8, "centre_eV": -3.36, "lower_mark_eV": -6.6, "upper_mark_eV": -0.5}}, "states_at_the_fermi_level_per_eV_per_atom": 0.29, "mean_states_per_eV_per_atom_in_ranges_from_the_fermi_level": {"−1.5 to 0 eV": 0.32, "−0.3 to 0 eV": 0.31, "0 to 0.3 eV": 0.24, "0 to 1.5 eV": 0.28}, "shares_at_the_fermi_level_percent": {"Sn 5p": 38, "Au 5d": 9, "Ag 4d": 6, "Sn 5s": 5, "the rest": 42}, "states_at_the_fermi_level_per_eV_per_atom_of_its_element": {"Ag 4d": 0.047, "Au 5d": 0.065, "Sn 5s": 0.079, "Sn 5p": 0.56}}, "ground_state": {"method": "r²SCAN", "program": "our DFT code", "energy_above_hull_meV_per_atom": 90, "magnetic_order": "none"}, "notes_on_the_results": {"notes": ["Within 1.5 eV of the Fermi level the density of states, per eV and atom and averaged over about 0.1 eV, is highest (0.36) at −0.60 eV. Within 1.5 eV of the Fermi level it is lowest (0.22) at +0.20 eV.", "The rest of the states lies in shells that aren't named, such as most elements' outer s, or in no orbital, as between the atoms. At the Fermi level it is so large that the named shells are a poor description. Most metals' empty p shells aren't projected on, so their neighbours' counts and shares take in part of that weight."]}, "run_times": {"this_property": ["Our DFT code, r²SCAN single point with density of states (10 atoms, 250 k-points, 1,539-point k-mesh for the density of states): 22 s on 16 vCPUs (Intel Xeon)."]}}